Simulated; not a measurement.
{"formula": "Pt", "space_group": "R-3m", "property": "band gap", "method": {"name": "HSE06, without phonons or spin–orbit coupling", "program": "dft", "known_error": "In our tests HSE06 closed several narrow gaps, of up to 0.3 eV, and an optical one of 0.75 eV. A zero can also be false where the real crystal has a lower symmetry."}, "caution": "The crystal's structure or ground state is in some doubt; see the notes after the results.", "structure": {"cell": {"a": 2.75, "c": 21.107}, "sites": [["Pt", "3a", 0, 0, 0], ["Pt", "6c", 0, 0, 0.2227]], "relaxed_in": "r²SCAN", "starting_structure": "a calculated one from the Open Quantum Materials Database"}, "values": {"band_gap_eV": 0.0, "band_gap_with_spin_orbit_eV": null}, "measured": ["Measured on Pt (phase not stated): band gap 0 eV (a metal, no gap).", "Measured on Pt (Fm-3m): band gap 0 eV (a metal, no gap)."], "ground_state": {"method": "r²SCAN", "program": "dft", "energy_above_hull_meV_per_atom": 44, "band_gap_eV": 0.0, "band_gap_with_spin_orbit_eV": 0.0, "magnetic_order": "none"}, "notes_on_the_results": {"notes": ["HSE06 with spin–orbit coupling wasn't run, since so plain a metal would have no gap with it either.", "The remaining notes are on the crystal's structure and ground state.", "Another structure of this formula, a measured one (COD 4334349) in space group Fm-3m, lies 42 meV per atom below the crystal."]}, "run_times": {"this_property": ["HSE06 single point with band energies (3 atoms, 432 k-points, bands at 10 k-points): 17 s on 16 vCPUs (AMD EPYC)."]}}